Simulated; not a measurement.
{"formula": "ZnAl2Se4", "space_group": "I-42m", "property": "effective masses", "method": {"name": "r²SCAN without spin–orbit coupling or phonons, as the bare bands' conductivity masses, averaged over each edge's carriers at 300 K", "program": "The DFT code and BoltzTraP2 26.3.1", "known_error": "In our tests against HSE06 with spin–orbit coupling, r²SCAN's mean masses were 8% off for the electrons of 12 semiconductors and 13% off for the holes of nine, which were mostly too light."}, "notes": ["A carrier's mass is the harmonic mean over directions.", "The distance to the next band is the least at one k-point, among the states within 0.1 eV of the edge.", "Spin–orbit coupling splits a degenerate valence top, and can make the holes' density-of-states mass lighter.", "The remaining notes are on the crystal's structure and ground state.", "The gap in r²SCAN is typically 20 to 30% too narrow, by our tests."], "caution": "The crystal's structure or ground state is in some doubt; see the notes after the results.", "values": {"electron_mass_mₑ": 0.22, "electron_masses_by_direction_mₑ": {"in the ab plane": 0.21, "along c": 0.24}, "electron_density_of_states_mass_mₑ": 0.21, "effective_density_of_conduction_states_at_300_K_per_cm3": 2.4e+18, "conduction_bottom_at": "Γ", "distance_to_the_next_conduction_band_eV": 0.19, "hole_mass_mₑ": 0.78, "hole_masses_by_direction_mₑ": {"in the ab plane": 0.65, "along c": 1.3}, "hole_density_of_states_mass_mₑ": 3.6, "effective_density_of_valence_states_at_300_K_per_cm3": 1.7e+20, "valence_top_at": "Γ", "distance_to_the_next_valence_band_eV": 0.0}, "structure": {"cell": {"a": 5.453, "c": 11.308}, "sites": [["Zn", "2a", 0, 0, 0], ["Al", "4d", 0, 0.5, 0.25], ["Se", "8i", 0.2369, 0.2369, 0.3775]], "relaxed_in": "r²SCAN", "starting_structure": "a calculated one from the Alexandria database"}, "ground_state": {"method": "r²SCAN", "program": "dft", "energy_above_hull_meV_per_atom": 9, "magnetic_order": "none"}, "notes_on_the_results": {"notes": ["Two bands meet at the valence top, to within 5 meV.", "The remaining notes are on the crystal's structure and ground state.", "The crystal lies 9 meV per atom above another structure of this formula, a measured one (COD 1537366) in space group I-4."]}, "run_times": {"this_property": ["r²SCAN single point with band energies, 2 runs (7 atoms, 75 k-points): 9 s (bands at 1 k-point) and 11 s (bands at 46 k-points) on 4 vCPUs (AMD EPYC).", "r²SCAN single point with band energies, 5 runs (7 atoms, 75 k-points): from 8 s (bands at 257 k-points) to 16 s (bands at 320 k-points) on 16 vCPUs (AMD EPYC), summing to 63 s.", "BoltzTraP2, band interpolation and Boltzmann transport (7 atoms, 5 bands, 747 irreducible k-points): 34 s on 4 vCPUs (AMD EPYC).", "Together these used 20 vCPU-minutes."]}}